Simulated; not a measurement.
{"formula": "InTaF6", "space_group": "P1", "property": "refractive index and optical absorption", "method": {"name": "r²SCAN by independent particles, moved to HSE06's gap, without excitons, local fields, phonons or spin–orbit coupling", "program": "dft", "known_error": "In our tests on 54 crystals with direct gaps over 1.2 eV, it missed the refractive index measured below the gap by 3% on average, while Abbe numbers were about a quarter too high, and absorption near the edge was often only half the measured."}, "notes": ["The onsets share the error of HSE06's gap. We have no test on such crystals, and in our tests on other compounds of early transition metals HSE06 was usually wider than the measured gap, mostly an edge of absorption, by 0.4 to 1.0 eV.", "Coordinates of k are in the reciprocal axes of the conventional cell.", "The remaining notes are on the crystal's structure and ground state.", "The gap of a halide in r²SCAN is typically 25 to 35% too narrow, by our tests.", "With spin–orbit coupling a gap in r²SCAN is usually too narrow, so it needn't be nearer the real one than the gap without."], "caution": "Some of these results are doubtful; see the notes after them.", "values": {"refractive_index_at_long_wavelengths": 1.68, "electronic_permittivity": 2.82, "refractive_index_at_589_nm": 1.71, "refractive_index_at_589_nm_by_polarisation": {"at 35° from c": 1.7, "at 34° from b": 1.7, "at 59° from c": 1.73}, "birefringence_at_long_wavelengths": 0.027, "birefringence_at_589_nm": 0.031, "abbe_number": 30, "onset_of_direct_absorption_at_1_per_μm_eV": 4.9, "onset_above_band_gap_eV": 0.06, "onset_of_direct_absorption_at_10_per_μm_eV": 5.12, "direct_absorption_at_589_nm_per_μm": 0, "efficiency_of_an_ideal_solar_cell_0.5_μm_thick_by_direct_absorption_percent": 0.0}, "structure": {"cell": {"a": 5.101, "b": 5.101, "c": 5.106, "alpha": 95.93, "beta": 95.88, "gamma": 95.68}, "sites": [["In", "1a", 0, 0, 0], ["Ta", "1a", 0.5097, 0.5145, 0.4759], ["F", "1a", 0.1985, 0.3135, 0.5531], ["F", "1a", 0.3128, 0.6034, 0.1644], ["F", "1a", 0.4264, 0.8262, 0.6745], ["F", "1a", 0.597, 0.2031, 0.2762], ["F", "1a", 0.7113, 0.4345, 0.787], ["F", "1a", 0.8211, 0.7119, 0.3859]], "relaxed_in": "r²SCAN", "starting_structure": "a guess, made by putting other elements into another crystal's structure, and relaxing or resizing it with learned potentials"}, "ground_state": {"method": "r²SCAN", "program": "dft", "energy_above_hull_meV_per_atom": 0, "magnetic_order": "none"}, "notes_on_the_results": {"notes": ["Every transition is moved up by 0.78 eV, which makes the least direct gap 4.90 eV, as in HSE06. The band gap in HSE06 is 4.85 eV, and without phonons nothing is absorbed between the two.", "The transition across r²SCAN's least direct gap, at the zone-boundary point k = (0.5, 0.5, −0.5), is allowed: its Kane energy 2|p|²/m is 1.23 eV, as a mean over polarisations. That is summed over the 3 transitions within about 0.03 eV of the lowest.", "The polarisations' onsets lie close together: their spread, from where one reaches 1 per μm to where all do, is 0.01 eV.", "Up to 12 eV, the mean ε₂, smoothed by 0.1 eV, has 6 peaks, of which the lowest in energy and the most prominent are 1.8 at 5.3 eV, 4.6 at 6.6 eV, 3.3 at 7.1 eV and 7.0 at 8.5 eV.", "Spin–orbit coupling, which is left out, narrows the least direct gap by 0.14 eV, and may move the onsets by as much."]}, "run_times": {"this_property": ["HSE06 single point with band energies (8 atoms, 40 k-points, bands at 4 k-points): 19 s on 16 vCPUs (AMD EPYC).", "r²SCAN single point with independent-particle optics, 2 runs (8 atoms, 128 k-points): 31 s (1 k-point for the optics, 21 empty bands) and 8.2 min (33 empty bands, k·p interpolation between the k-points) on 4 vCPUs (AMD EPYC).", "Together these used 40 vCPU-minutes."]}}